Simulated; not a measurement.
{"material": "amorphous Si₄₃N₂₉H₂₈ at 2.331 g/cm³", "nominal_atomic_percent": {"H": 28.0, "N": 29.0, "Si": 43.0}, "how_its_cells_were_made": "Learned potentials (NEPs) cooled 6 melts of about 124 atoms (starting temperature 3400 to 4000 K) at 7.5 to 30 K/ps, at the stated density. Of several coolings of each, the amorphous one of lowest energy was annealed by the learned potential PET-MAD. The amorphous ones were 6 from NEP89. VASP, in r²SCAN+rVV10 without spin, then relaxed each glass's atoms at 0 K. Springs hindered gas molecules from forming while it was hot. The density is an input. So fast a quench leaves far more dangling bonds than a real film has, and the composition may really crystallise or unmix.", "cell": "Number 2 of 6. One cell's values scatter about the glass's.", "atoms_in_the_cell": {"H": 35, "N": 35, "Si": 53}, "structure": {"method": "A learned potential's quench, last relaxed in r²SCAN+rVV10 by our DFT code.", "cubic_cell_side_angstrom": 11.279, "positions_angstrom": {"H": [[9.52, 2.7, 7.0], [10.19, 9.9, 11.04], [3.78, 0.01, 4.02], [6.27, 10.7, 3.05], [4.13, 0.25, 1.08], [10.93, 5.6, 4.27], [0.97, 7.35, 7.31], [9.58, 0.08, 7.98], [1.3, 7.15, 2.85], [4.25, 9.28, 5.8], [8.08, 1.54, 9.24], [10.81, 1.17, 7.66], [1.63, 5.87, 5.98], [7.46, 10.43, 10.75], [6.23, 9.92, 5.42], [0.39, 9.45, 1.87], [3.85, 10.89, 7.95], [9.29, 9.15, 1.96], [11.0, 3.34, 0.43], [7.77, 8.73, 3.65], [6.37, 3.42, 9.6], [8.02, 8.52, 1.09], [1.0, 9.45, 7.52], [7.64, 0.72, 0.58], [1.63, 0.28, 3.29], [0.16, 6.8, 0.76], [10.0, 7.22, 2.75], [8.36, 4.7, 6.52], [3.59, 7.65, 8.71], [9.74, 5.04, 1.6], [6.89, 3.08, 7.35], [10.85, 10.44, 8.79], [1.59, 4.35, 2.68], [4.12, 4.79, 0.01], [4.64, 1.98, 7.34]], "N": [[7.32, 7.07, 6.27], [5.3, 2.86, 0.39], [7.13, 8.06, 1.26], [7.22, 0.17, 7.19], [3.32, 5.68, 4.13], [9.88, 7.83, 5.28], [9.63, 5.07, 10.15], [3.72, 6.78, 1.78], [7.24, 0.78, 4.32], [9.29, 10.58, 5.46], [3.27, 1.21, 10.15], [2.04, 8.61, 0.82], [3.45, 10.86, 1.43], [1.37, 10.77, 10.64], [7.3, 5.29, 0.49], [2.37, 6.4, 10.65], [5.55, 1.0, 9.43], [7.48, 10.35, 9.74], [6.93, 3.37, 4.91], [5.83, 7.1, 3.59], [7.32, 5.56, 8.54], [8.1, 7.52, 10.12], [8.86, 3.0, 11.26], [7.44, 2.86, 2.16], [5.65, 9.91, 2.87], [3.06, 8.94, 3.48], [4.99, 2.06, 3.18], [8.36, 5.67, 4.17], [4.05, 9.72, 10.21], [8.63, 8.99, 7.67], [5.21, 7.05, 10.72], [9.84, 6.66, 7.93], [5.19, 4.56, 2.25], [6.05, 8.26, 8.46], [0.4, 8.14, 9.78]], "Si": [[4.66, 2.35, 10.12], [0.95, 2.71, 5.24], [0.21, 6.92, 8.5], [6.67, 2.26, 3.61], [6.3, 6.7, 7.65], [2.35, 4.23, 4.04], [7.35, 3.84, 8.53], [8.73, 10.59, 7.08], [2.75, 9.99, 0.14], [8.42, 4.2, 5.12], [10.08, 0.84, 2.47], [6.31, 0.08, 5.71], [1.54, 1.19, 10.29], [3.48, 3.95, 8.67], [0.0, 2.03, 8.77], [3.87, 6.22, 0.17], [6.87, 6.95, 11.28], [1.69, 5.18, 9.61], [1.06, 3.43, 11.09], [1.75, 2.88, 7.51], [8.78, 6.2, 9.21], [7.07, 0.52, 8.88], [4.68, 8.22, 9.53], [8.42, 1.85, 1.15], [9.39, 3.35, 9.61], [4.12, 2.77, 4.53], [0.92, 1.57, 3.11], [9.82, 6.57, 4.07], [7.6, 8.81, 9.05], [0.01, 9.83, 10.04], [1.97, 0.85, 6.32], [4.17, 11.23, 9.36], [4.61, 5.99, 3.0], [4.38, 3.01, 1.87], [6.56, 8.46, 2.83], [6.83, 6.32, 4.77], [10.45, 9.85, 2.56], [8.95, 7.6, 6.71], [5.57, 4.4, 5.31], [1.2, 9.91, 6.12], [4.26, 1.18, 6.15], [8.98, 0.74, 4.54], [4.0, 10.29, 2.96], [4.51, 5.37, 7.16], [6.43, 4.0, 1.2], [1.16, 7.47, 11.17], [2.99, 6.42, 5.69], [2.12, 2.92, 1.71], [10.47, 9.44, 4.89], [9.95, 2.58, 5.58], [8.95, 4.7, 0.4], [3.0, 8.73, 5.23], [2.49, 7.84, 2.31]]}}, "density": {"method": "It's an input.", "g_per_cm3": 2.33}, "pressure": {"method": "The static pressure at that density, in r²SCAN+rVV10 by our DFT code.", "known_error": "It was within 1.5 GPa of VASP's in 19 films. It depends on the quench, and isn't a prediction of a deposited film's stress.", "gpa": 2.8}, "thermal_conductivity": {"method": "Calculated by the harmonic theory of Allen and Feldman, in r²SCAN+rVV10 without spin, by our plane-wave PAW DFT code. That relaxed the cell's atoms again at its volume, to 0.003 eV/Å, and found its force constants by perturbation theory, at 500 eV and the k-point (¼, ¼, ¼). They were interpolated to 4×4×4 wavevectors, with the long-ranged forces of the Born charges. A mode's diffusivity sums its couplings to the others by the heat flux, and we gave that sum's delta function a Gaussian's standard deviation of 1.5 meV, which is four spacings of the lower half of the modes. The modes have Bose–Einstein statistics, and the structure is frozen at every temperature. Anharmonicity, the long free paths of sound waves, any electrons' heat and a film's interfaces are left out.", "known_error": "It failed its check, and can read far too low. For 17 films of silicon nitride, silicon and carbon at room temperature, it gave a median 0.7 of the measured value, and 0.4 to 1.0 for eight in ten. It told them apart no better than one constant does. Hydrogenated silicon came out at a third of the measured value, and a bulk diamond-like carbon at under a tenth. Three carbon films read 0.8 to 1.5 at room temperature, and 0.4 to 0.9 at 100 K.", "at_300_k_w_per_m_k": 0.724, "along_x_y_and_z_at_300_k_w_per_m_k": [0.675, 0.77, 0.728], "by_temperature_w_per_m_k": {"100 K": 0.342, "150 K": 0.488, "200 K": 0.592, "250 K": 0.668, "300 K": 0.724, "400 K": 0.801, "500 K": 0.847, "600 K": 0.876}}, "dielectric_response": {"method": "Perturbation theory in r²SCAN+rVV10 by our DFT code, on a shifted 2×2×2 mesh, with the ions' part from the harmonic modes at Γ. One soft mode can dominate that part in a cell.", "known_error": "These weren't checked against measurements, and defect levels in a quenched cell's gap can inflate them. In 16 cells the electronic constant was a median 7% above that of a method in VASP, and the static one 11%.", "electronic_dielectric_constant": 6.21, "static_dielectric_constant": 9.23, "mean_born_charges_e": {"H": -0.4, "N": -2.67, "Si": 2.03}}, "run_times": ["r²SCAN+rVV10 relaxation, perturbation theory with a field and Allen–Feldman sums in our DFT code (123 atoms): 861 s on 16 vCPUs (AMD EPYC)."]}